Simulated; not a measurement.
{"formula": "SiTe", "space_group": "Cmc2_1", "property": "spontaneous polarisation and its reversal", "method": {"name": "r²SCAN+rVV10, with a search for a non-polar structure from which the Berry phase could be followed, at 0 K", "program": "The DFT code, with our own scripts for that search", "known_error": "In our tests on eight crystals a second program repeated the reference's energy within about 4 meV per atom, but those references all had sound paths to their crystals, and lay less than 200 meV per atom above them."}, "notes": ["The reference was relaxed with its symmetry held, and is given with its own axes, origin and order of sites.", "The values leave out spin–orbit coupling.", "The remaining notes are on the crystal's structure and ground state.", "Without spin–orbit coupling, a narrow gap in r²SCAN+rVV10 of a compound of Sb, Te, Hg or Tl can be too wide as well as too narrow."], "caution": "Some of these results are doubtful; see the notes after them.", "structure": {"cell": {"a": 3.839, "b": 14.692, "c": 4.066}, "sites": [["Si", "4a", 0, 0.0414, 0], ["Te", "4a", 0, 0.3496, 0.3936]], "relaxed_in": "r²SCAN+rVV10", "starting_structure": "a calculated one from the Alexandria database"}, "values": {"spontaneous_polarisation_μC_per_cm2": null, "switching_barrier_upper_bound_meV_per_atom": null, "polar_well_depth_upper_bound_meV_per_atom": 10.5, "ideal_switching_field_upper_bound_MV_per_cm": null, "reference_energy_above_the_crystal_meV_per_atom": 10.5, "reference_structure": {"space_group": "Cmcm", "cell": {"a": 3.835, "b": 14.889, "c": 4.076}, "sites": [["Si", "4c", 0, 0.0416, 0.25], ["Te", "4c", 0, 0.6525, 0.25]]}}, "ground_state": {"method": "r²SCAN+rVV10", "program": "dft", "energy_above_hull_meV_per_atom": 58, "magnetic_order": "none"}, "notes_on_the_results": {"notes": ["No polarisation or barrier is given. The reference is a non-polar structure halfway to the reversed crystal, but it has no gap, or one under 0.15 eV, in r²SCAN+rVV10 (whose gaps are usually too narrow). Each atom is taken straight to a nearby place of its kind in the reversed copy, so routes on which a group turns far, and most on which layers slide, aren't tried.", "The search went on to far references, which take a large shear, or a shift of over 1.2 Å for some atom or 0.56 Å as a root mean square, but any that DFT was given couldn't be relaxed, or changed too far as it relaxed."]}, "run_times": {"this_property": ["r²SCAN+rVV10 relaxation, 3 runs (4 atoms): from 13 s (189 k-points, 9 steps) to 33 s (168 k-points, 23 steps) on 4 vCPUs, summing to 64 s.", "r²SCAN+rVV10 relaxation, 3 runs (4 atoms): from 7 s (2,048 k-points, 4 steps) to 13 s (1,728 k-points, 5 steps) on 16 vCPUs (AMD EPYC), summing to 29 s.", "Together these used 12 vCPU-minutes."]}}